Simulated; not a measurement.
{"formula": "LiSr3NbO6", "space_group": "R-3c", "property": "band gap's change with temperature", "method": {"name": "the non-adiabatic theory of Allen, Heine and Cardona, with r²SCAN's electrons and harmonic phonons from displaced atoms in a supercell", "program": "VASP 6.6.1, with our DFT code for the Born charges, the electronic permittivity and the expansion's effect on the gap; UPET 0.3.1 for the learned potentials; phonopy 4.13.0 to test the phonons; and our own scripts for the force constants, the longest polar waves, Fröhlich's estimate and the expansion", "known_error": "In our tests on tetrahedral group IV, III–V and II–VI semiconductors, 12 slopes near 300 K were typically 12% off measurement, mostly too gentle, and 15 zero-point shifts 40% off (most against the values in Miglio et al., arXiv:2011.12765), mostly too large in size, but other crystals may err far more: in LiH the method missed nearly all of the gap's measured fall from 0 to 300 K."}, "notes": ["Each shift, and each change of the cell, is from the static crystal, whose atoms are at rest. A band edge's shift is positive upward in energy. The edges' wave vectors are the ground state's, and a real or warm crystal may order its valleys otherwise. Excitons, spin–orbit coupling and the phonons' anharmonicity are left out.", "The thermal expansion is by the quasi-harmonic approximation to first order, in the learned potential PET-OMAD, on a structure that the potential relaxed and DFT didn't. Its strains are put on the cell that is given, and DFT gives their effect on the gap.", "Such potentials' expansions are typically 10 to 20% off measurement, and sometimes far more, and they often err on which axis expands more.", "The phonons were calculated in one supercell, of 88 atoms and with one wave vector for its electrons, and interpolated to a mesh of 12×12×12, with a correction for longer polar waves.", "A broadening of the levels by 20 meV leaves the polar phonons' part of the slope unsure by about 20%, and usually too steep.", "Fröhlich's binding, αħω, is what the field of the polar phonons alone would give a carrier at its band edge, and is only for comparison. Its mass is the square of the mean of √m over directions and over the edge's bands, a polar phonon's energy from the edge.", "A band edge's k is in the reciprocal vectors of the cell that is given.", "The remaining notes are on the crystal's structure and ground state.", "In a wide-gap oxide of Ti, V, Nb, Ta, Mo or W, the gap in r²SCAN is typically 0 to 15% below the measured edge of absorption, by our tests."], "caution": "Some of these results are doubtful; see the notes after them.", "values": {"slope_at_300_K_meV_per_K": null, "zero_point_shift_meV": null, "shift_at_300_K_meV": null, "change_from_0_to_300_K_meV": null, "band_gap_at_300_K_in_r²SCAN_eV": null, "by_vibrations_at_a_fixed_lattice": {"slope_at_300_K_meV_per_K": -0.7, "zero_point_shift_meV": -590, "shift_at_300_K_meV": -690}, "valence_edge_at_a_fixed_lattice": {"at": "the zone-boundary point k = (0.5, 0.5, 0)", "slope_at_300_K_meV_per_K": 0.38, "zero_point_shift_meV": 327, "shift_at_300_K_meV": 380}, "conduction_edge_at_a_fixed_lattice": {"at": "the zone-boundary point k = (0.5, 0.5, 0)", "slope_at_300_K_meV_per_K": -0.32, "zero_point_shift_meV": -263, "shift_at_300_K_meV": -310}, "frohlich_coupling": {"hole": 5.7, "electron": 3.8}, "frohlich_binding_meV": {"hole": 372, "electron": 249}, "frohlich_mass_m_e": {"hole": 3.2, "electron": 1.4}, "mean_electronic_permittivity": 3.8, "mean_static_permittivity": 23.8, "mean_polar_phonon_meV": 65, "mean_phonon_meV": 35, "rms_displacement_along_one_axis_pm": {"Li": {"0 K": 11.9, "300 K": 22.5}, "O": {"0 K": 6.4, "300 K": 10.5}, "Sr": {"0 K": 3.9, "300 K": 8.0}, "Nb": {"0 K": 3.4, "300 K": 6.8}}}, "structure": {"cell": {"a": 9.802, "c": 11.17}, "sites": [["Li", "6a", 0, 0, 0.25], ["Sr", "18e", 0.3534, 0, 0.25], ["Nb", "6b", 0, 0, 0], ["O", "36f", 0.0243, 0.1763, 0.3955]], "relaxed_in": "r²SCAN", "starting_structure": "a calculated one from the Materials Project"}, "ground_state": {"method": "r²SCAN", "program": "our DFT code", "energy_above_hull_meV_per_atom": 0, "band_gap_eV": 3.85, "magnetic_order": "none"}, "notes_on_the_results": {"notes": ["The expansion changes the volume by +0.89% at 0 K and +2.17% at 300 K, by which temperature it has changed a by +0.61% and c by +0.93%.", "That would move the gap by −4 meV at 0 K and −11 meV at 300 K, with a slope of −0.037 meV/K.", "A check by a second learned potential gave no usable result.", "With that expansion the gap's shifts at 0 and 300 K would be −595 and −701 meV, with a slope of −0.733 meV/K. Those totals are too unsure to be among the values, and the shifts at a fixed lattice aren't those of a real crystal.", "Halving that mesh moves the shifts at 0 and 300 K by 6 and 8 meV, and the slope by 0.03 meV/K.", "A hole couples so strongly that it may well trap itself, which this theory leaves out.", "Another valley lies close to the conduction edge, and may shift differently.", "Li moves so far that anharmonicity, which is left out, probably matters at 300 K.", "In a first supercell, of 44 atoms, a phonon branch came out imaginary or nearly so between the calculated wave vectors, so the run was repeated in one of 88 atoms, whose result this is.", "In the first supercell the gap's shifts at a fixed lattice, at 0 and 300 K, were −588 and −682 meV, with a slope of −0.668 meV/K, and may be far off.", "In VASP's runs for the vibrations, the gap between the wave vectors of the ground state's edges is 3.85 eV before any shift."]}, "run_times": {"this_property": ["Our DFT code, r²SCAN single point, 5 runs (22 atoms): from 7 s (32 k-points) to 26 s (128 k-points) on 4 vCPUs, summing to 1.8 min.", "Our DFT code, r²SCAN DFPT permittivity and Born charges with their ground state (22 atoms, 32 k-points, further k-points of its own for the field's response): 15 s on 16 vCPUs (AMD EPYC).", "The learned potential PET-OMAD, relaxation, and quasi-harmonic phonons in supercells (22-atom unit cell): 5.0 min on 4 vCPUs (AMD EPYC).", "Our DFT code, r²SCAN single point with band energies, 8 runs (22 atoms, 32 k-points): from 8 s (bands at 3 k-points) to 22 s (bands at 24 k-points) on 4 vCPUs, summing to 2.0 min.", "The learned potential PET-MAD, relaxation, and quasi-harmonic phonons in supercells (22-atom unit cell): 5.1 min on 4 vCPUs (AMD EPYC)."]}}